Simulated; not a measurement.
{"formula": "Fr2PuBr6", "space_group": "Fm-3m", "property": "refractive index and optical absorption", "method": {"name": "r²SCAN+rVV10 by independent particles, moved to HSE06's gap, without excitons, local fields, phonons or spin–orbit coupling", "program": "dft", "known_error": "We have no test on magnets, and in our tests on 54 other crystals with direct gaps over 1.2 eV, it missed the refractive index measured below the gap by 3% on average."}, "notes": ["Spin–orbit coupling, which is left out, splits a partly filled f shell, and may change the gap and this spectrum markedly.", "The onsets share the error of HSE06's gap. We have no test on such magnets, and in our tests on four magnetic dioxides of actinides HSE06 missed the measured gap by 0.3 eV on average.", "The remaining notes are on the crystal's structure and ground state.", "Nearly all the compounds of Fr from which the hull is built are copies of like elements' compounds, so a missing competing phase is likelier than usual.", "A partly filled 5f shell has several states in r²SCAN, and a calculation can end in one that is up to 0.1 eV per atom above the lowest, with another gap and another ranking of the magnetic orders.", "r²SCAN puts the filled 5f levels of plutonium too high and the empty ones too low, so the real gap may be much wider than r²SCAN's, as it was by 1.5 to 2 eV in our tests of three dioxides.", "r²SCAN+rVV10 can choose the wrong magnetic order, or give one to a crystal that really has none."], "caution": "Some of these results are doubtful; see the notes after them.", "structure": {"cell": {"a": 11.041}, "sites": [["Fr", "8c", 0.25, 0.25, 0.25], ["Pu", "4a", 0, 0, 0], ["Br", "24e", 0.2491, 0, 0]], "relaxed_in": "r²SCAN+rVV10", "starting_structure": "a guess, made by putting other elements into another crystal's structure, with its cell estimated from like compounds, by learned potentials and a fit to DFT's volumes"}, "values": {"refractive_index_at_long_wavelengths": 1.86, "electronic_permittivity": 3.47, "refractive_index_at_589_nm": 1.93, "abbe_number": null, "onset_of_direct_absorption_at_1_per_μm_eV": 2.69, "onset_above_band_gap_eV": 0.31, "onset_of_direct_absorption_at_10_per_μm_eV": 3.55, "direct_absorption_at_589_nm_per_μm": 0, "efficiency_of_an_ideal_solar_cell_0.5_μm_thick_by_direct_absorption_percent": 7.5}, "ground_state": {"method": "r²SCAN+rVV10", "program": "dft", "energy_above_hull_meV_per_atom": 14, "magnetic_order": "antiferromagnetic"}, "notes_on_the_results": {"notes": ["Every transition is moved up by 1.62 eV, which makes the least direct gap 2.41 eV, as in HSE06. The band gap in HSE06 is 2.38 eV, and without phonons nothing is absorbed between the two.", "The transition across r²SCAN+rVV10's least direct gap is forbidden or nearly so: its Kane energy 2|p|²/m is under 0.01 eV. No transition at that point up to 3.0 eV higher has a mean Kane energy of 1 eV.", "Some polarisation reaches 1 per μm at 2.66 eV, and at 3.21 eV all of them do, a spread of 0.56 eV. In between, the strongest absorption falls back to 0.38 per μm, at 2.82 eV.", "Up to 9 eV, the mean ε₂, smoothed by 0.1 eV, has peaks of 0.88 at 3.6 eV, 1.5 at 5.1 eV, 1.8 at 6.5 eV and 2.3 at 8.2 eV.", "The mean index rises by 0.0841 from 656 to 486 nm, for an Abbe number of 11.1, which doesn't count, since the crystal absorbs at or near those wavelengths.", "Sunlight (AM1.5G) offers 7.8 mA/cm² above the band gap of 2.38 eV, of which a film 500 nm thick on a mirror, with no reflection at its front, absorbs 3.9. With only the radiative loss of a perfect absorber with that gap, a film's efficiency would be 7.5%. That is as uncertain as the absorption near the edge.", "The shift exceeds the gap that it corrects, so the strength of the absorption near the edge is uncertain. Where that absorption is strong, the index is uncertain too, even at long wavelengths. In a magnet one shift for all transitions is crude, and those within an ion's own shell, which colour many such crystals, are missing. Its magnetic order, with its orbitals, has less symmetry than the given structure, and so adds to any difference between polarisations. Domains, or warmth, would average that part out. With Pu, spin–orbit coupling could lower the edge by anything from almost nothing to about 1.2 eV, and no value from this spectrum is corrected for that. If p, d or f levels of Pu form a band edge, spin–orbit coupling mixes them, which can brighten a weak or forbidden transition, though not one that parity forbids, and can shrink the spread between polarisations. r²SCAN+rVV10 misplaces the f levels of Pu, so the transitions from or to them are unreliable.", "The order of its spins splits polarisations that the given structure makes alike, so the spread of the onsets is unsure, and the birefringence may owe something to that order.", "The remaining notes are on the crystal's structure and ground state.", "The crystal lies 14 meV per atom above another structure of this formula, one built by analogy with a form of Cs₂PuCl₆, in space group P-3m1.", "The ground state's moments on plutonium are the spins alone, without the orbital moments that spin–orbit coupling brings. The real moments on plutonium, and their order, may be quite different, or they may vanish.", "In its magnetic order, a distortion strains the crystal by up to 0.4% and shifts atoms by up to 0.01 Å, which is averaged out in the structure that is given."]}, "run_times": {"this_property": ["HSE06 single point with band energies, 2 runs (18 atoms, 16 k-points, bands at 1 k-point, spin-polarised): 6.7 to 6.9 min each on 32 vCPUs (Intel Xeon).", "PBEsol+U single point, 2 runs (18 atoms, 4 k-points, spin-polarised): 21 s to 2.6 min each on 4 vCPUs (Intel Xeon).", "PBEsol+U search for the lowest filling of the orbitals (18 atoms, 4 k-points, spin-polarised, light settings): 5.7 min on 4 vCPUs (Intel Xeon).", "r²SCAN+rVV10 single point with independent-particle optics, 2 runs (18 atoms, 64 k-points, spin-polarised): 1.9 min (1 k-point for the optics, 55 empty bands) and 90 min (137 empty bands, k·p interpolation between the k-points) on 16 vCPUs (Intel Xeon).", "Together these used 32 vCPU-hours."]}}